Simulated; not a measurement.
{"formula": "Cr2P", "space_group": "P-62m", "property": "surface energy and work function", "of": {"face": "(1 1 -2 1)", "terminations": ["2 P, with 2 Cr at 0.24 Å beneath it as cut", "CrP, with Cr at 0.48 Å beneath it as cut"]}, "method": {"name": "r²SCAN on a slab", "program": "dft", "known_error": "In our r²SCAN tests on four faces of Fe and Ni, work functions were 0.25 to 1.0 eV too low, and Fe's mean surface energy matched measurement; other magnets' are untested."}, "notes": ["The slab was started in the crystal's magnetic order, and no other was tried at the face.", "The surface stress is rough: in our test on one face of a metal, it went from 0.8 to 1.9 N/m with the mesh and the thickness.", "The moments are sizes, for each element's outermost atoms, however deep those lie. Each is within a sphere whose radius is about 0.4 of its atom's shortest bond, so a change in that bond at the face changes the value by that alone.", "The cut breaks 23.6 Cr–P (2.36 to 2.60 Å) and 21.6 Cr–Cr (2.71 to 2.81 Å) bonds per nm², for the two new faces together.", "The slab's two sides differ, so its energy and stress are their means, and any pair of numbers is in the order of the terminations.", "The slab is bare and stoichiometric. A learned potential (PET-OMat) chose its cut and starting positions, from which r²SCAN relaxed it, with its middle held. A reconstruction may have been missed, and no other thickness was tried.", "The remaining notes are on the crystal's structure and ground state.", "r²SCAN can give a metal moments that are too large, or that the real one lacks, and can choose the wrong order.", "r²SCAN's large moments on Cr made several metals' volumes over 5% too large in our tests."], "caution": "Some of these results are doubtful; see the notes after them.", "structure": {"cell": {"a": 6.233, "c": 3.529}, "sites": [["Cr", "3f", 0.3976, 0, 0], ["Cr", "3g", 0.7491, 0, 0.5], ["P", "1a", 0, 0, 0], ["P", "2d", "1/3", "2/3", 0.5]], "relaxed_in": "r²SCAN", "starting_structure": "a measured one from the Crystallography Open Database", "slab": {"atoms": 54, "thickness_A": 14.0, "surface_cell": {"a": 7.16, "b": 7.16, "gamma": 97.8}}}, "values": {"mean_surface_energy_J_per_m2": null, "work_function_eV": [4.54, 4.32], "mean_tensile_surface_stress_averaged_over_directions_N_per_m": 0.7, "outer_atoms_move_out_from_slab_middle_A": [{"P": -0.07}, {"Cr": -0.06, "P": 0.16}], "moment_within_spheres_of_topmost_atoms_μB": [{"Cr": 3.18}, {"Cr": 3.25}], "their_moment_within_spheres_in_the_crystal_μB": [{"Cr": 3.06}, {"Cr": 2.11}]}, "ground_state": {"method": "r²SCAN", "program": "dft", "energy_above_hull_meV_per_atom": 0, "magnetic_order": "ferrimagnetic"}, "notes_on_the_results": {"notes": ["Relaxed in a learned potential, the crystal would itself distort in this face's cell. That may have lowered the surface energy by up to 0.15 J/m², so it isn't given as a value. The slab's free planes may have distorted too, so its other values are less sure.", "The remaining notes are on the crystal's structure and ground state.", "The crystal's relaxation moved far from the starting structure.", "Its volume ends 9% larger than in the measured structure from which it began, which is beyond the usual error.", "The crystal's relaxation began in space group Imm2 with 18 atoms in the primitive cell, and ended within 0.03 Å of the higher symmetry of space group P-62m."]}, "run_times": {"this_property": ["The learned potential PET-OMat, first guess at the structure, which DFT may not use (18 atoms): 11 s on 4 vCPUs (AMD EPYC).", "The learned potential PET-OMat, screening and relaxations of candidate slabs, 4 runs: from 50 s (at most 96 atoms, 1 face) to 4.3 min (at most 96 atoms, 9 faces) on 16 vCPUs (AMD EPYC), summing to 10 min.", "r²SCAN relaxation in a fixed cell, 3 runs (spin-polarised, cell with vacuum): from 2.4 min (36 atoms, 36 k-points, 6 steps) to 4.0 min (54 atoms, 36 k-points, 7 steps) on 16 vCPUs, summing to 9.7 min.", "r²SCAN single point, 6 runs (spin-polarised): from 75 s (36 atoms, 64 k-points, cell with vacuum) to 2.9 min (54 atoms, 64 k-points, cell with vacuum) on 16 vCPUs (AMD EPYC), summing to 13 min.", "Together these used 8.8 vCPU-hours.", "These runs were for 3 cuts of its faces together."]}}